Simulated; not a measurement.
{"title": "Diffusion of W through Re, by vacancies", "series": ["Guests in Re, on the host's site", "W in elemental metals, on the host's site"], "method": "Plane-wave PAW DFT in our DFT code, in a neutral periodic cell of the ideal crystal, of fixed size, at 0 K, with no zero-point energy or spin–orbit coupling. The learned potential PET-OMat-S 1.0 proposed starting structures, and gives none of the values. r²SCAN relaxed them with quicker settings: a 2×2×2 k-mesh, a smearing of 0.2 eV, coarser grids, larger cores for a host's late metals, and plane waves that fade out around 390 eV. r²SCAN's energies are single points at those structures, on a 6×6×5 mesh (interpolated from a coarser one) with that cutoff at 450 eV and a search for lower electronic and magnetic states, and are extrapolated from a smearing of 0.1 eV to none. PBEsol, RPBE and optB86b-vdW gave single points on the coarse mesh, with spin only where r²SCAN has moments and with those structures stretched to each one's own lattice, and take r²SCAN's correction for the mesh.", "search": "The potential found 7 forms and tried 27 paths between them. r²SCAN then made 8 relaxations, screened the saddles that could matter by single points, and made 12 climbing-image elastic bands, from bent starts. No saddle's vibrations were calculated. The search allows one vacancy, within 5.0 Å of the guest, and at most one host atom on a wrong site, so it leaves out clusters of vacancies. This is diffusion through the perfect lattice, while in a real film grain boundaries are often much faster.", "definitions": "The migration barrier is the highest saddle of the lowest path found on which the guest can travel without end, over the defect's lowest form. The pair has to travel as a whole, so the vacancy must also get round the guest, or leave it and come back. A binding energy is positive where the two attract. The activation energies are the highest saddle over the lone guest on its site, with and without the cost of making the vacancy, and hold at low temperature while few guests are paired. But where a vacancy costs less than the binding energy, most guests on these sites are paired in equilibrium, so the one with equilibrium vacancies counts from the pair, and equals the migration barrier. Clusters aren't allowed for. A guest that prefers another sort of site has to pay that difference too. A removed host atom joins the host. A relaxation volume is by how much the defect would swell the crystal at a fixed shape (which the bulk modulus also assumes), and directions are on the conventional cell's three axes.", "known_errors": "Against measurements, the main method's activation energies were 7% off on average (0.23 eV, and at worst 32% too low, for Pt in Pt) for self-diffusion in 9 metals, and 6% off on average (0.22 eV, and at worst 17% too high, for Al in Zr) for 14 solutes in Ni, W, Ti and Zr. Differences between guests in one host were off by 0.28 eV, which is 74% of their mean size, and 10 of the 11 over 0.3 eV had the right sign. That misses our mark for the differences. The barrier wasn't checked apart from the other terms. In tests, a final mesh 1.6 times as dense moved 9 barriers by 0.01 eV on average (0.4% of their size, and 0.03 eV at most), and 21 vacancies' formation energies by 0.03 eV on average (1.4% of their size, and 0.13 eV at most). Cells of twice the size moved 14 barriers by 0.09 eV on average (3.0% of their size, and 0.39 eV at most), and 12 vacancies' formation energies by 0.07 eV on average (2.3% of their size, and 0.29 eV at most). VASP in our DFT code's place moved 7 barriers by 0.01 eV on average (0.3% of their size, and 0.02 eV at most), and 4 vacancies' formation energies by 0.01 eV on average (0.3% of their size, and 0.02 eV at most). The search can miss a lower path or form. Of 53 routes that a test searched again, twice as hard and with other potentials, 4 ended with a saddle or a resting form over 0.1 eV lower, and 2 with one that much higher, by up to 23% of the barrier. Binding energies are less sure in proportion. The denser mesh moved 7 of them by 0.03 eV on average (9% of their size, and 0.06 eV at most), and the larger cells moved 10 by 0.04 eV (10%, and 0.14 eV at most).", "host": {"name": "Re", "structure": "hexagonal close-packed", "space_group": "P6_3/mmc (194)", "r²SCAN lattice constants, Å": [2.759, 2.759, 4.46], "r²SCAN bulk modulus, GPa": 387, "supercell": "96 sites, at least 11.04 Å from their images"}, "values": {"migration barrier, eV": {"r²SCAN": 1.67, "PBEsol": 1.77, "RPBE": 1.61, "optB86b-vdW": 1.72}, "vacancy's formation energy, eV": {"r²SCAN": 3.25, "PBEsol": 3.49, "RPBE": 3.13, "optB86b-vdW": 3.33}, "activation energy with equilibrium vacancies, eV": {"r²SCAN": 4.81, "PBEsol": 5.16, "RPBE": 4.65, "optB86b-vdW": 4.96}, "binding energy of the lowest pair, eV": {"r²SCAN": 0.11, "PBEsol": 0.11, "RPBE": 0.1, "optB86b-vdW": 0.09}, "activation energy at a fixed concentration of vacancies, eV": {"r²SCAN": 1.56, "PBEsol": 1.67, "RPBE": 1.52, "optB86b-vdW": 1.62}, "r²SCAN binding energy of a pair 4.77 Å apart, partly with the quicker settings, eV": 0.02, "the path's highest hop that moves the guest": {"in which": "the guest moves 2.55 Å", "its top over the lowest pair, eV": {"r²SCAN": 1.01, "PBEsol": 1.14, "RPBE": 1.01, "optB86b-vdW": 1.12}}, "directions": "That barrier is for travel in all three dimensions.", "agreement": "r²SCAN, PBEsol, RPBE and optB86b-vdW put the migration barrier from 1.61 to 1.77 eV, a spread of 10% of r²SCAN's value."}, "rates": {"about": "Each is log₁₀ of a rate in s⁻¹, as ν exp(−E/kT) with that functional's energy. ν is 2.5 THz, the frequency in a sine-shaped well of the limiting hop's r²SCAN height, length and mass. That leaves out the entropy and the number of equivalent hops, which can add two or more decades, and an error of 0.1 eV is 0.75 decades at 400 °C.", "one pair's passages over the highest saddle": {"100 °C": {"r²SCAN": -10.1, "PBEsol": -11.5, "RPBE": -9.4, "optB86b-vdW": -10.8}, "400 °C": {"r²SCAN": -0.1, "PBEsol": -0.9, "RPBE": 0.3, "optB86b-vdW": -0.5}, "800 °C": {"r²SCAN": 4.6, "PBEsol": 4.1, "RPBE": 4.8, "optB86b-vdW": 4.3}}, "one guest atom's, with equilibrium vacancies": {"100 °C": {"r²SCAN": -52.6, "PBEsol": -57.3, "RPBE": -50.4, "optB86b-vdW": -54.6}, "400 °C": {"r²SCAN": -23.6, "PBEsol": -26.2, "RPBE": -22.4, "optB86b-vdW": -24.7}, "800 °C": {"r²SCAN": -10.2, "PBEsol": -11.8, "RPBE": -9.4, "optB86b-vdW": -10.9}}}, "the lowest form, in r²SCAN": {"form": "The guest is on a site of Re, 0.09 Å from its centre. Empty site: Re (2.6 Å from the guest).", "guest's nearest atoms' distances, Å": {"Re": [2.71, 2.71, 2.72, 2.72, 2.77, 2.77, 2.81, 2.81, 2.81, 2.81, 2.87]}, "guest's Bader charge, e": 0.59, "guest's Bader volume, Å³": 14.7, "guest's moment, μB": 0.0, "relaxation volume, Å³": -3.3, "atoms around the guest (x y z from it, Å)": "Re 1.35 -2.35 -0.05; Re 2.71 0.00 -0.05; Re -0.07 1.60 2.19; Re -1.43 -0.74 2.19; Re 1.34 2.42 -0.07; Re -1.43 -2.37 -0.07; Re -1.43 2.42 -0.08; Re -2.81 0.03 -0.08; Re -1.43 -0.77 -2.30; Re -0.05 1.62 -2.30; Re 1.34 -0.77 -2.42"}, "the highest saddle, in r²SCAN": {"on a hop in which": "an atom of Re moves 2.69 Å", "that atom's nearest atoms' distances, Å": {"Re": [2.53, 2.54, 2.54, 3.01, 3.02, 3.03, 3.04], "W": [2.56]}, "guest's nearest atoms' distances, Å": {"Re": [2.56, 2.67, 2.7, 2.71, 2.72, 2.73, 2.74, 2.77, 2.79, 2.84, 2.89]}, "guest's Bader charge, e": 0.55, "guest's Bader volume, Å³": 13.9, "guest's moment, μB": 0.0, "relaxation volume, Å³": -1.6, "atoms around the guest (x y z from it, Å)": "Re 2.22 -0.40 1.21; Re -1.27 -0.82 -2.21; Re -2.70 0.01 0.07; Re 0.13 1.62 -2.18; Re -1.26 -2.40 0.09; Re -1.24 2.43 0.09; Re -1.19 -0.78 2.34; Re 1.56 -0.77 -2.15; Re 0.17 1.55 2.31; Re 1.57 2.36 0.09; Re 1.46 -2.49 -0.01"}, "path": {"about": "Energies here are r²SCAN's with the quicker settings, over form A, which is the lowest with the final ones. These hops can be repeated without end, and each round advances the guest by 2.23 Å along [0 0 1] on average.", "forms": {"A": {"energy, eV": 0.0, "form": "The guest is on a site of Re, 0.09 Å from its centre. Empty site: Re (2.6 Å from the guest)."}, "B": {"energy, eV": 0.01, "form": "The guest is on a site of Re, 0.09 Å from its centre. Empty site: Re (2.7 Å from the guest)."}}, "hops": [{"from": "A", "to": "B", "in which": "an atom of Re moves 2.69 Å", "top, eV": 1.73}, {"from": "B", "to": "A", "in which": "an atom of Re moves 2.69 Å", "top, eV": 1.73}, {"from": "A", "to": "A", "in which": "the guest moves 2.55 Å", "top, eV": 1.12}]}, "run_times": ["r²SCAN relaxation of the perfect supercell, in our DFT code (96 atoms): 49 s on 16 vCPUs (AMD EPYC).", "r²SCAN single points at the full cutoff, on the fine mesh with a search for lower electronic states, and on the coarse mesh, in our DFT code, 9 runs (95 to 96 atoms): 520 to 1,140 s each on 16 vCPUs (AMD EPYC).", "single points in PBEsol, RPBE, optB86b-vdW, in our DFT code, 4 runs (95 to 96 atoms): 114 to 1,518 s each on 8 vCPUs (AMD EPYC).", "relaxations of a reference crystal or molecule in each functional, in our DFT code, 4 runs (1 to 2 atoms): 5 to 14 s each on 8 vCPUs (AMD EPYC).", "a search for forms and paths with the learned potential PET-OMat-S 1.0, which only proposes structures (95 atoms): 155 s on 8 vCPUs (AMD EPYC).", "a stretch of the search for the lowest path, which is many r²SCAN relaxations and elastic bands, in our DFT code, 2 runs (95 atoms): 810 to 3,047 s each on 16 vCPUs (AMD EPYC).", "a search for single sites' forms with the learned potential PET-OMat-S 1.0, which only proposes structures, 2 runs (95 to 96 atoms): 39 to 129 s each on 4 vCPUs (AMD EPYC).", "r²SCAN relaxations of one site, in our DFT code, 2 runs (95 to 96 atoms): 41 to 182 s each on 8 vCPUs (AMD EPYC)."]}